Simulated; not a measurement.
{"formula": "Sr2MgSi2O7", "space_group": "P-42_1m", "property": "relaxed structure and ground state", "method": {"name": "r²SCAN+D3", "program": "dft", "in_general": "The crystal is relaxed with density functional theory in a plane-wave PAW code, using r²SCAN+D3, with spin. That is r²SCAN, a meta-GGA functional, with the D3(BJ) correction for dispersion forces. DFT starts from a learned potential's guess (PET-MAD or PET-OMat) where that lies near the starting structure, and from the starting structure too where the guess goes far. A few collinear magnetic orders are tried wherever a moment survives, and the relaxation keeps the starting symmetry unless such an order lowers it. All this is at 0 K, for perfectly ordered crystals, without zero-point energy, spin–orbit coupling or a Hubbard U. D3 adds an attraction between pairs of atoms, whose strength goes by their elements and their numbers of neighbours. It is used with Becke–Johnson damping and without its three-body term. D4 has one, but its pair terms differ too, since they depend on charges and have other fitted numbers. In the binding between layers, chains or molecules, that difference outweighed the triples in about half of 38 crystals that we compared. For some elements the pairs' strength can change abruptly with the number of neighbours, which put steps of up to 75 meV per atom in the energies of their measured crystals as we scaled the cells. Such steps turned up with Cr, Mn, Fe, Co, Ni, Ge, Mo, Tc, Ru, Pd, In, Sn, W, Re, Tl and Pb, though seldom with some of them."}, "values": {"volume_Å3_per_atom": 13.66, "density_g_per_cm3": 3.73, "formation_energy_eV_per_atom": -3.287, "band_gap_eV": 5.32, "least_direct_gap_eV": 5.6, "magnetic_order": "none"}, "structure": {"cell": {"a": 7.984, "c": 5.141}, "sites": [["Sr", "4e", 0.1651, 0.6651, 0.4922], ["Mg", "2a", 0, 0, 0], ["Si", "4e", 0.3609, 0.8609, 0.0563], ["O", "2c", 0, 0.5, 0.8371], ["O", "4e", 0.3598, 0.8598, 0.7446], ["O", "8f", 0.0793, 0.1894, 0.8007]], "relaxed_in": "r²SCAN+D3", "starting_structure": "a measured one from the Crystallography Open Database", "before_relaxation": {"space_group": "P-42_1m", "cell": {"a": 8.011, "c": 5.164}, "sites": [["Sr", "4e", 0.1659, 0.6659, 0.4926], ["Mg", "2a", 0, 0, 0], ["Si", "4e", 0.3647, 0.8647, 0.0542], ["O", "2c", 0, 0.5, 0.842], ["O", "4e", 0.3616, 0.8616, 0.7494], ["O", "8f", 0.0788, 0.1947, 0.8111]]}}, "measured": ["Measured at 293 K: a = 8.011 Å and c = 5.164 Å (Endo et al., Inorganic Chemistry, 2010; COD 4317123). The relaxed volume is 1.1% smaller. In the measured cell, the relaxed fractional coordinates put every atom within 0.07 Å of its measured place."], "notes_on_the_results": {"notes": ["Relaxed Sr₂MgSi₂O₇: space group P-42_1m, 24 atoms in the primitive cell, 13.66 Å³ per atom, 3.73 g/cm³", "Neighbours: Sr has 8 O at 2.54 to 2.77 Å. Mg has 4 O at 1.93 Å [MgO₄ tetrahedron, angles 106 to 116°]. Si has 4 O (1 at 1.60, 2 at 1.63 and 1 at 1.66 Å) [SiO₄ tetrahedron, angles 103 to 117°]. O1 has 2 Si at 1.66 Å (142° apart) and 2 Sr at 2.57 Å. O2 has 1 Si at 1.60 Å and 3 Sr (1 at 2.55 and 2 at 2.73 Å). O3 has 1 Si at 1.63 Å, 1 Mg at 1.93 Å and 2 Sr at 2.54 and 2.77 Å. The shortest Mg–Si distance is 3.10 Å, Si–Si 3.14 Å, Sr–Si 3.15 Å, Sr–Sr 3.73 Å and Sr–Mg 3.91 Å.", "Formation energy: −3.287 eV per atom, from fcc Sr (space group Fm-3m, ferromagnetic in r²SCAN+D3, unlike the real metal; the moments lower it by about 8 meV per atom), hcp Mg (space group P6_3/mmc), Si (space group Fd-3m) and O₂ molecules.", "Magnetism: no moments survive from a start with parallel spins.", "Band gap (r²SCAN+D3): 5.32 eV, indirect, from Z to Γ. The least direct gap is 5.60 eV, at Γ."]}, "run_times": {"this_calculation": ["r²SCAN+D3 single point, 2 runs (24 atoms): 16 s (128 k-points) and 36 s (24 k-points, spin-polarised) on 4 vCPUs.", "r²SCAN+D3 relaxation (24 atoms, 24 k-points, 6 steps): 23 s on 4 vCPUs (Intel Xeon).", "r²SCAN+D3 single point with band energies (24 atoms, 24 k-points, bands at 38 k-points): 7 s on 16 vCPUs (AMD EPYC).", "r²SCAN+D3 single point with band energies (24 atoms, 24 k-points, bands at 13 k-points): 34 s on 4 vCPUs (AMD EPYC).", "s-dftd3, D3 dispersion energies at several volumes (24 atoms): 1 s on 4 vCPUs (AMD EPYC).", "Together these used 9.2 vCPU-minutes."]}}